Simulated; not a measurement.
{"formula": "Si2ON2", "space_group": "Cmc2_1", "property": "point defect", "of": {"defect": "interstitial Cr"}, "method": {"name": "r²SCAN supercell at one k-point, searched from several starting structures in PBEsol, corrected for its size, and set against HSE06's band edges, with the energies of the states that are stable or nearly so from a larger supercell of 160 atoms", "program": "VASP 6.6.1, with our DFT code for the band edges and the permittivity, and pydefect 0.10.1 for the correction", "known_error": "Twenty-nine levels of Ti to Cu, nearly all in tetrahedral semiconductors, were 0.2 eV from measured ones on average, but both in gaps of over 3.5 eV were 0.8 too high; formation energies were 0.5 eV off for Schottky and Frenkel pairs, nearly all in halides, and a like calculation of neutral oxygen vacancies was 0.8 eV off; those tests had no larger supercell."}, "notes": ["Charges from +4 to −4 were calculated, in a supercell of 80 atoms whose images lie 10.5 Å apart. There, at one mean-value k-point, away from Γ, VASP relaxed 74 defect structures with PBEsol, and then, with r²SCAN, the best at each charge that the defect held. A relaxation stops, often at its first step in the second functional, once it is predicted to gain under 4 meV more in the first or 8 meV in the second, and that gain is counted. One that runs out of steps may have up to 50 meV left. The size correction (after Kumagai and Oba) uses a static permittivity of 5.3 to 6.4 by axis.", "The remaining notes are on the crystal's structure and ground state.", "The gap in r²SCAN is typically 20 to 30% too narrow, by our tests."], "caution": "Some of these results are doubtful; see the notes after them.", "values": {"host_band_gap_eV": 6.61, "stable_charges": [2, 1, -1, -2, -3], "transition_levels": [{"charges": "+2/+1", "above_valence_band_eV": 2.14, "below_conduction_band_eV": 4.47}, {"charges": "+1/-1", "above_valence_band_eV": 5.12, "below_conduction_band_eV": 1.49}, {"charges": "-1/-2", "above_valence_band_eV": 5.88, "below_conduction_band_eV": 0.73}, {"charges": "-2/-3", "above_valence_band_eV": 6.09, "below_conduction_band_eV": 0.51}], "formation_energy_with_fermi_level_at_valence_band_top_eV": {"+3": -2.73, "+2": -2.79, "+1": -0.65, "0": 4.69, "-1": 9.6, "-2": 15.48, "-3": 21.57, "-4": 28.58}, "formation_energy_with_fermi_level_in_mid_gap_eV": 2.66, "growth_for_these_energies": {"favours_the_defect": "most", "chemical_potentials_from_elements_at_0_K_eV": {"Cr": 0.0}, "in_equilibrium_with": ["elemental Cr"]}, "unpaired_electrons": {"+2": 4, "+1": 5, "-1": null, "-2": 2, "-3": null}, "capture_of_a_carrier": {"charge_before": 2, "captures": "electron", "zero_phonon_line_eV": 4.47, "relaxation_energy_eV": 1.47, "mean_phonon_energy_meV": 61, "huang_rhys_factor": 24.2, "classical_barrier_to_nonradiative_capture_eV": 1.53, "emission_peak_if_radiative_eV": 3.0, "emission_width_at_300_K_eV": 0.77}}, "structure": {"cell": {"a": 8.885, "b": 5.501, "c": 4.856}, "sites": [["Si", "8b", 0.1768, 0.1506, 0], ["O", "4a", 0, 0.2108, 0.0513], ["N", "8b", 0.2183, 0.1241, 0.6552]], "relaxed_in": "r²SCAN", "starting_structure": "a measured one from the Crystallography Open Database"}, "ground_state": {"method": "r²SCAN", "program": "our DFT code", "energy_above_hull_meV_per_atom": 0, "magnetic_order": "none"}, "notes_on_the_results": {"notes": ["Aligned by the mean electrostatic potential, HSE06's valence-band top lies 0.71 eV below r²SCAN's, and its conduction-band bottom 0.27 eV above r²SCAN's, whose gap is 5.63 eV with the supercell's settings. Unless it is said below, a deep level stays put while those edges move, so its depth changes by that edge's shift.", "With r²SCAN, VASP also relaxed the states that are stable or nearly so in a larger supercell, of 160 atoms whose images lie 13.2 Å apart, and corrected them likewise. That changed their energies by −0.02 eV at +3, 0.00 eV at +2, −0.01 eV at +1, 0.00 eV at 0, +0.04 eV at −1, −0.07 eV at −2 and +0.12 eV at −3. The results include those changes, while the structures, the relaxation that follows a capture and any other state's energy are the first cell's. Counting from the valence-band top, the first cell alone gave (+2/+1) at 2.16 eV; (+1/−1) at 5.09 eV; (−1/−3) at 5.95 eV. A still larger cell might move (−1/−2) and (−2/−3) by up to as much again, either way.", "The level (+1/−1) takes more than one electron at once (negative U), and there the charge 0 lies 0.22 eV higher.", "At a charge of +2, with four unpaired electrons and 96% of the atoms' spin on one Cr, it has 3 O at 2.10 to 2.51 Å and 2 N at 2.19 Å. At a charge of +1, with five unpaired electrons and 97% of the atoms' spin on one Cr, it has 2 O at 2.24 to 2.34 Å and 2 N at 2.37 Å. At a charge of −1, with five unpaired electrons and 95% of the atoms' spin on one Cr, it has 1 O at 2.28 Å, 2 N at 2.32 Å and 2 Si at 2.53 Å, and one O atom has moved 1.2 Å away from it. At a charge of −2, with two unpaired electrons and 86% of the atoms' spin on one Cr, it has 2 N at 2.00 Å and 2 Si at 2.21 Å, and one O atom has moved 1.5 Å away from it. At a charge of −3, with one unpaired electron and 86% of the atoms' spin on one Cr, it has 2 N at 2.11 Å and 4 Si at 2.28 to 2.42 Å, and 2 O atoms have moved 1.0 to 1.1 Å away from it.", "At a charge of +2 the defect can capture an electron from the conduction-band bottom, which frees 4.47 eV. The atoms then move, by 3.6 amu^½ Å in mass-weighted distance, and give 1.47 eV to phonons, so the emission peaks at 3.00 eV. Of that relaxation, 0.28 eV is the correction for the cell's size, mostly for the ions' polarisation beyond it. The motion and its forces are only those within the cell. By the forces that set off that motion, the phonons' mean energy is 61 meV, and so the Huang–Rhys factor is 24. That makes the band 0.70 eV wide at half its height in the cold, and 0.77 eV at 300 K. The two states' parabolas cross 1.5 eV up, which is the classical barrier to capture without light. Any error in HSE06's gap passes into these energies. Stiff modes rule the phonons' mean energy, so the Huang–Rhys factor is a lower bound. This isn't the light of a transition within Cr's own d or f shells, which wasn't calculated. The electron is taken from its band's edge, though by this method it first traps itself in this crystal, by perhaps 0.17 eV, which would lower the zero-phonon line by as much. In our tests in GaN, this method's emission peaks were 0.15 to 0.9 eV too low.", "At a charge of +4 at least one starting structure didn't settle, or rearranged the whole cell, and is left out. Where Cr has a partly filled d or f shell, its levels are less sure, since r²SCAN misplaces such a shell. The spin isn't settled, since in the first supercell, with three unpaired electrons the charge of −1 lies only about 0.09 eV higher than with five; and with three unpaired electrons the charge of −3 lies only about 0.12 eV higher than with one.", "With the Fermi level at the valence-band top, the formation energy is 0.81 eV at a charge of +4. By these runs that charge is never stable, and in a larger cell the defect may not keep it.", "With the Fermi level less than 1.39 eV above the valence-band top its energy is below zero, so it would form until it had pushed the Fermi level back.", "The size correction reaches 3.7 eV in the first supercell, so the energy at a charge of +3, +2, −3 and −4 is less sure. The charge −2 is stable by only 0.11 eV, which is within this method's error, so it may not be stable at all. Only its likeliest places were calculated, so a lower one may have been missed. Only the nearest neighbours are listed, so longer bonds may be left out. HSE06 often makes so wide a gap too narrow, by a few tenths of an eV or, in the widest, by over 2 eV, so levels may lie further from one edge or both than is given, and one just inside the true gap may be missed. The edges' error also passes into the formation energies of charged states, and of those with a shallow or localised carrier.", "The functionals r²SCAN and HSE06 agree that this defect can turn positive (a donor level) or negative (an acceptor level), and that it is stable at a charge of +2, +1, −1, −2 and −3. A level counts here however deep it is, and needn't dope the crystal. Further charges may be stable in HSE06. Of the levels that can be compared, (−1/−2) differs most: r²SCAN and HSE06 put it 89% and 94% of the way up their gaps, and differ by 5% of the gap. These results aren't independent: the hybrid starts from r²SCAN's structures and spins and tries no other charge, and r²SCAN takes HSE06's band edges. The defect wasn't calculated in DD-RSH-CAM."]}, "run_times": {"this_property": ["Our DFT code, r²SCAN single point (10 atoms, 72 k-points): 4 s on 4 vCPUs (AMD EPYC).", "Our DFT code, HSE06 single point with band energies (10 atoms, 60 k-points, bands at 2 k-points): 28 s on 16 vCPUs (AMD EPYC).", "Our DFT code, r²SCAN single point with band energies (10 atoms, 180 k-points, bands at 4 k-points): 5 s on 4 vCPUs (AMD EPYC).", "Our DFT code, r²SCAN DFPT Γ-point phonons, permittivity and Born charges with their ground state (10 atoms, 72 k-points, further k-points of its own for the field's response): 14 s on 16 vCPUs (AMD EPYC).", "pydefect, finite-size charge corrections, 86 runs: 1 to 3 s each on 4 vCPUs, summing to 2.9 min.", "Its runs, timed or not, include those on the perfect crystal, and any on an element, but not those behind its hull of competing phases."]}}